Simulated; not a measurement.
{"formula": "CaBi4Ti4O15", "space_group": "Cmc2_1", "property": "spin–orbit splittings at the band edges", "method": {"name": "r²SCAN with spin–orbit coupling", "program": "dft", "known_error": "In our tests on 11 semiconductors with no atom heavier than tellurium, r²SCAN's split-off energies were typically 5% under the measured ones (in Carrier and Wei, arXiv:cond-mat/0403409), while its gaps are usually too narrow, and its spin splittings have had only one test against measurement (Sakano et al., arXiv:1205.3005)."}, "notes": ["The bands, and so the gap, were made self-consistent with spin–orbit coupling, with no atom moved.", "Coordinates of k are in the reciprocal axes of the conventional cell.", "The remaining notes are on the crystal's structure and ground state.", "With spin–orbit coupling a gap in r²SCAN is usually too narrow, so it needn't be nearer the real one than the gap without."], "caution": "The crystal's structure or ground state is in some doubt; see the notes after the results.", "values": {"r²SCAN_gap_without_the_coupling_eV": 2.89, "r²SCAN_gap_with_the_coupling_eV": 2.73, "valence_top_at": "near k = (0.69, 0.23, 0)", "conduction_bottom_at": "near k = (0.96, 0.04, 0)", "valence_spin_splitting_meV": 10, "conduction_spin_splitting_meV": 47, "conduction_spin_splitting_coefficient_α_eV_Å": 0.51}, "measured": ["Measured: band gap 3.36 eV."], "structure": {"cell": {"a": 40.844, "b": 5.415, "c": 5.464}, "sites": [["Ca", "4a", 0, 0.2398, -0.0003], ["Bi", "8b", 0.1012, 0.2452, 0.0219], ["Bi", "8b", 0.2188, 0.2723, 0.0447], ["Ti", "8b", 0.046, 0.2549, 0.4756], ["Ti", "8b", 0.1511, 0.2508, 0.4742], ["O", "4a", 0, 0.3292, 0.4262], ["O", "8b", 0.0385, 0.0395, 0.7285], ["O", "8b", 0.0528, 0.4534, 0.1484], ["O", "8b", 0.0934, 0.1864, 0.4277], ["O", "8b", 0.1369, 0.4862, 0.7195], ["O", "8b", 0.1467, 0.0318, 0.1765], ["O", "8b", 0.1936, 0.3063, 0.4648], ["O", "8b", 0.2501, 0.4895, 0.7676]], "relaxed_in": "r²SCAN", "starting_structure": "a guess, made by putting other elements into another crystal's structure, and relaxing or resizing it with learned potentials"}, "ground_state": {"method": "r²SCAN", "program": "dft", "energy_above_hull_meV_per_atom": 0, "magnetic_order": "none"}, "notes_on_the_results": {"notes": ["Without the coupling, neither edge is a threefold level that lies clear of the other bands, so no split-off energy is given.", "Spins at the valence edge: the band's two branches lie 9.9 meV apart. The edge is a valley away from the k-points at which time reversal makes them meet, so it has no linear coefficient.", "Spins at the conduction edge: the band's two branches lie 47 meV apart. The edge lies 0.049 Å⁻¹ from the zone-boundary point k = (1, 0, 0), where time reversal makes them meet, and 11 meV lower than the band there. Near that point they part by 2αk, with a linear coefficient α of 0.51 eV Å along [0 1 0], 0.05 along [1 0 0], and next to nothing at right angles to both. The spins mix Rashba's pattern with Dresselhaus's. Their component along any one axis makes up at most 89% of their squared length, with each direction of k weighted by its splitting squared. Rashba's pattern makes up 81% of the spins' squared length, with the same weights.", "The remaining notes are on the crystal's structure and ground state.", "The ground state's band edges weren't searched for again with spin–orbit coupling, so its gap with that may be too wide.", "Without spin–orbit coupling, a wide gap in r²SCAN of an oxide of Bi is typically within about 10% of the measured edge of absorption."]}, "run_times": {"this_property": ["r²SCAN+SOC single point with band energies (48 atoms, 25 k-points, with a search for the band edges over many further k-points): 2.8 min on 16 vCPUs (AMD EPYC)."]}}